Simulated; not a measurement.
{"formula": "Ba5Pt2O9", "space_group": "P321", "property": "point defect", "of": {"defect": "K on Ba's site", "site": ["Ba", "2d", "1/3", "2/3", 0.2466]}, "method": {"name": "r²SCAN supercell at one k-point, searched from several starting structures in PBEsol, relaxed in VASP, given its energies by single points in our DFT code, corrected for its size, and set against HSE06's band edges", "program": "VASP 6.6.1 for the supercells' structures, with our DFT code for their energies, our DFT code for the band edges and the permittivity, and pydefect 0.10.1 for the correction", "known_error": "Twenty-four acceptors' levels were 0.26 eV from measured ones on average, and mostly too deep, and localised holes were up to 0.8 eV too deep; formation energies were 0.5 eV off for Schottky and Frenkel pairs, nearly all in halides, and a like calculation of neutral oxygen vacancies was 0.8 eV off. All those tests but the oxygen vacancies' had VASP's energies for the supercells, and not our DFT code's. The cells weren't relaxed again in our DFT code, which would usually change the energies only slightly. A capture's relaxation and emission peak are more sensitive to that."}, "notes": ["Charges from +1 to −1 were calculated, in a supercell of 96 atoms whose images lie 10.2 Å apart. There, at one mean-value k-point, away from Γ, VASP relaxed ten defect structures with PBEsol, and then, with r²SCAN, the best at each charge that the defect held. A relaxation stops, often at its first step in the second functional, once it is predicted to gain under 4 meV more in the first or 8 meV in the second, and that gain is counted. One that runs out of steps may have up to 50 meV left. The size correction (after Kumagai and Oba) uses a static permittivity of 16.1 to 19.2 by axis. Of three sites it is on the one that is lowest at a charge of −1, by 0.01 and 0.34 eV in PBEsol. Its other charges were started only there, and on another site its levels may differ. Of the five sites that Ba has, only three were calculated.", "Only the nearest neighbours are listed, so longer bonds may be left out. In such a compound of Pt, HSE06's gap may be too wide as well as too narrow, and the levels' depths err with it. The edges' error also passes into the formation energies of charged states, and of those with a shallow or localised carrier.", "The remaining notes are on the crystal's structure and ground state.", "In our tests on compounds of Rh, Ir, Pd, Pt or Au with oxygen or a halogen, the gap in r²SCAN was typically 30 to 50% narrower than HSE06's, which may itself be too wide.", "With spin–orbit coupling a gap in r²SCAN is usually too narrow, so it needn't be nearer the real one than the gap without."], "caution": "Some of these results are doubtful; see the notes after them.", "values": {"host_band_gap_eV": 3.67, "stable_charges": [0, -1], "further_charges_may_be_stable": true, "transition_levels": [{"charges": "0/-1", "above_valence_band_eV": 0.85, "below_conduction_band_eV": 2.82, "kind": "hole localised at the defect"}], "formation_energy_with_fermi_level_at_valence_band_top_eV": {"0": -0.01, "-1": 0.85}, "formation_energy_with_fermi_level_in_mid_gap_eV": -0.99, "growth_for_these_energies": {"favours_the_defect": "most", "chemical_potentials_from_elements_at_0_K_eV": {"K": -1.56, "Ba": -4.62}, "in_equilibrium_with": ["O₂ gas at 1000 K and 1 bar", "solid Ba₄PtO₆ from the Materials Project", "solid K₂PtO₃ (structure by analogy)"]}, "unpaired_electrons": {"0": 1, "-1": 0}, "capture_of_a_carrier": {"charge_before": 0, "captures": "electron", "zero_phonon_line_eV": 2.82, "relaxation_energy_eV": 0.65, "mean_phonon_energy_meV": 60, "huang_rhys_factor": 10.8, "classical_barrier_to_nonradiative_capture_eV": 1.83, "emission_peak_if_radiative_eV": 2.18, "emission_width_at_300_K_eV": 0.51}}, "structure": {"cell": {"a": 10.188, "c": 8.926}, "sites": [["Ba", "1a", 0, 0, 0], ["Ba", "2d", "1/3", "2/3", 0.2466], ["Ba", "3e", 0.6339, 0, 0], ["Ba", "3f", 0.6697, 0, 0.5], ["Ba", "6g", 0.0313, 0.3347, 0.7361], ["Pt", "2c", 0, 0, 0.3458], ["Pt", "2d", "1/3", "2/3", 0.5912], ["Pt", "2d", "1/3", "2/3", 0.9001], ["O", "3f", 0.1484, 0, 0.5], ["O", "6g", 0.0069, 0.8329, 0.2215], ["O", "6g", 0.1718, 0.6497, 0.7458], ["O", "6g", 0.1754, 0.4897, 0.0251], ["O", "6g", 0.1764, 0.4938, 0.4664]], "relaxed_in": "r²SCAN", "starting_structure": "a calculated one from the Materials Project"}, "ground_state": {"method": "r²SCAN", "program": "our DFT code", "energy_above_hull_meV_per_atom": 0, "magnetic_order": "none"}, "notes_on_the_results": {"notes": ["Aligned by the mean electrostatic potential, HSE06's valence-band top lies 0.85 eV below r²SCAN's, and its conduction-band bottom 0.47 eV above r²SCAN's, whose gap is 2.35 eV with the supercell's settings. These values leave out spin–orbit coupling, which narrows the ground state's gap by 0.12 eV. Unless it is said below, a deep level stays put while those edges move, so its depth changes by that edge's shift.", "The formation energies and levels are from single points in our DFT code with r²SCAN, at the same k-point, on the structures that VASP relaxed: the perfect cell's and the defect's at charges of +1, 0 and −1, and also as the trapped hole distorts it. The elements' energies are our DFT code's too, as the chemical potentials are. The structures, the spins, the orbitals that decide which states count and the relaxation that follows a capture are VASP's. So are r²SCAN's own gap and band edges above, and the energy by which the perfect crystal traps a carrier, which therefore compares only roughly with the energies here.", "At the level (0/−1) the hole is localised on and around one Pt (one with 6 O neighbours). Its energy is taken from the orbital that it empties, in the distorted cell with that orbital filled, since r²SCAN would spread it out, and moves with the valence-band top from r²SCAN to HSE06. It isn't known whether the defect can turn positive, since no starting structure put a second hole into the first one's distortion.", "At a charge of −1, it has 6 O at 2.60 to 2.64 Å and 2 Pt at 3.08 Å, where Ba had 6 O at 2.59 to 2.62 Å and 2 Pt at 3.08 Å. At a charge of 0 the defect has the localised hole. 46% of its orbital is on one Pt, with 36% in all on two O nearby. The Pt's 6 bonds to O, of 2.01 to 2.11 Å, shorten by between 0.00 and 0.08 Å.", "At a charge of 0 the defect can capture an electron from the conduction-band bottom, which frees 2.82 eV. The atoms then move, by 2.8 amu^½ Å in mass-weighted distance, and give 0.65 eV to phonons, so the emission peaks at 2.18 eV. Of that relaxation, 0.20 eV is the correction for the cell's size, mostly for the ions' polarisation beyond it. The motion and its forces are only those within the cell. By the forces that set off that motion, the phonons' mean energy is 60 meV, and so the Huang–Rhys factor is 11. That makes the band 0.46 eV wide at half its height in the cold, and 0.51 eV at 300 K. The two states' parabolas cross 1.8 eV up, which is the classical barrier to capture without light. Any error in HSE06's gap passes into these energies. Stiff modes rule the phonons' mean energy, so the Huang–Rhys factor is a lower bound. The electron is taken from its band's edge, though by this method it first traps itself in this crystal, by 1.12 eV, which would lower the zero-phonon line by as much. In our tests in GaN, this method's emission peaks were 0.15 to 0.9 eV too low.", "By this method a hole also traps itself in the perfect crystal, by 0.39 eV, so no more than the rest of its depth binds it to the defect.", "O₂ is taken as no richer than at 1000 K and 1 bar, and all else is at 0 K. With the Fermi level less than 2.83 eV below the conduction-band bottom its energy is below zero, so it would form until it had pushed the Fermi level back.", "The remaining notes are on the crystal's structure and ground state.", "The ground state's band edges weren't searched for again with spin–orbit coupling, so its gap with that may be too wide."]}, "run_times": {"this_property": ["Our DFT code, r²SCAN single point, 6 runs: from 55 s (48 atoms, 18 k-points) to 5.5 min (96 atoms, 1 k-point, spin-polarised) on 4 vCPUs, summing to 18 min.", "Our DFT code, HSE06 single point with band energies (48 atoms, 18 k-points, bands at 1 k-point): 6.2 min on 32 vCPUs (AMD EPYC).", "Our DFT code, r²SCAN single point with band energies (48 atoms, 36 k-points, bands at 4 k-points): 20 s on 16 vCPUs (AMD EPYC).", "Our DFT code, r²SCAN DFPT Γ-point phonons, permittivity and Born charges with their ground state (48 atoms, 3×3×3 k-mesh, further k-points of its own for the field's response): 7.3 min on 16 vCPUs (AMD EPYC).", "pydefect, finite-size charge corrections, 20 runs: 2 to 7 s each on 4 vCPUs (AMD EPYC), summing to 65 s.", "Our DFT code, r²SCAN single point with band energies (48 atoms, 36 k-points, bands at 12 k-points): 4.2 min on 4 vCPUs (Intel Xeon).", "Its runs, timed or not, include those on the perfect crystal, and any on an element, but not those behind its hull of competing phases."]}}